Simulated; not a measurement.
{"formula": "Li8SiO6", "space_group": "P6_3cm", "property": "Seebeck coefficient against doping and temperature", "of": {"carriers": "electrons"}, "method": {"name": "Boltzmann equation at a constant relaxation time, on HSE06's bands with spin–orbit coupling, as our own script fitted them to its levels and r²SCAN's", "program": "The DFT code and BoltzTraP2 26.3.1", "known_error": "In our only tests with gaps over 1 eV in r²SCAN, on three oxides and TiCoSb, whose gaps reach 2.2 eV, it fell short of all 14 measured coefficients, typically by a third. Our checks add no k-points between the lines that a note describes, so a value can occasionally be off by several times what they show, above all where many bands cross near an edge, as in a supercell."}, "notes": ["Each mass is that of one parabolic band with as many electrons and the same conductivity or Seebeck coefficient.", "The values without an axis are for grains of all orientations side by side.", "While one sign of carrier conducts, the coefficient depends on how the relaxation time changes with energy, and not on its length. The second set of values has scattering in proportion to the density of states, which in doped crystals missed measurements by more, nearly always falling short, and sometimes had the wrong sign.", "The highest power factor is sought among the dopings of 10¹⁷ to 10²¹ per cm³ that give the coefficient the carriers' own sign, and leave the Fermi level within 0.5 eV of the gap.", "Doping only moves the Fermi level in the static crystal's bands, which is crude at 10²¹ per cm³. Phonon drag and polarons are left out, and whether the crystal can be so doped or so heated isn't calculated.", "The remaining notes are on the crystal's structure and ground state.", "The gap in r²SCAN is typically 20 to 30% too narrow, by our tests."], "structure": {"cell": {"a": 5.389, "c": 10.572}, "sites": [["Li", "4b", "1/3", "2/3", 0], ["Li", "6c", 0.3087, 0, 0.1416], ["Li", "6c", 0.3931, 0, 0.7822], ["Si", "2a", 0, 0, 0.4122], ["O", "2a", 0, 0, 0.2545], ["O", "4b", "1/3", "2/3", 0.1921], ["O", "6c", 0.2887, 0, 0.9587]], "relaxed_in": "r²SCAN", "starting_structure": "a measured one from the Crystallography Open Database"}, "values": {"net_doping_per_cm3": [1e+18, 1e+19, 1e+20, 1e+21], "seebeck_coefficient_microvolt_per_K": {"300 K": [-436, -242, -86, null], "600 K": [-526, -330, -149, -41], "900 K": [-580, -383, -195, -60]}, "seebeck_coefficient_with_scattering_by_density_of_states_microvolt_per_K": {"300 K": [-390, -200, null, null], "600 K": [-478, -283, -109, -16], "900 K": [-529, -332, -148, -25]}, "seebeck_coefficient_by_axis_microvolt_per_K": {"a": {"300 K": [-436, -243, -86, null], "600 K": [-527, -330, -150, -42], "900 K": [-581, -383, -195, -62]}, "c": {"300 K": [null, null, null, null], "600 K": [-525, -329, -148, null], "900 K": [-579, -382, -193, null]}}, "conductivity_over_relaxation_time_1e18_per_ohm_m_s": {"300 K": [0.043, 0.43, 4.2, null], "600 K": [0.042, 0.42, 4.1, 34], "900 K": [0.04, 0.4, 3.9, 33]}, "conductivity_over_relaxation_time_by_axis_1e18_per_ohm_m_s": {"a": {"300 K": [0.043, 0.43, 4.2, null], "600 K": [0.042, 0.42, 4.1, 34], "900 K": [0.041, 0.41, 4.0, 34]}, "c": {"300 K": [null, null, 4.1, null], "600 K": [0.041, 0.41, 4.0, null], "900 K": [0.04, 0.39, 3.8, null]}}, "fermi_level_above_the_conduction_band_bottom_eV": {"300 K": [-0.07, 0.0, 0.12, 0.5], "600 K": [-0.19, -0.06, 0.1, 0.5], "900 K": [-0.33, -0.15, 0.06, 0.49]}, "conductivity_mass_in_electron_masses": {"300 K": [0.65, 0.65, 0.68, null], "600 K": [0.67, 0.68, 0.69, 0.84], "900 K": [0.7, 0.7, 0.71, 0.85]}, "seebeck_mass_in_electron_masses": {"300 K": [0.64, 0.64, 0.65, null], "600 K": [0.64, 0.65, 0.65, 0.69], "900 K": [0.65, 0.65, 0.66, 0.68]}, "highest_power_factor_over_relaxation_time_1e10_W_per_m_K2_s": {"300 K": null, "600 K": null, "900 K": 16}, "doping_at_that_power_factor_per_cm3": {"300 K": null, "600 K": null, "900 K": 2e+20}, "seebeck_coefficient_at_that_power_factor_microvolt_per_K": {"300 K": null, "600 K": null, "900 K": -138}, "gap_of_these_bands_eV": 6.45}, "ground_state": {"method": "r²SCAN", "program": "dft", "energy_above_hull_meV_per_atom": 0, "magnetic_order": "none"}, "notes_on_the_results": {"notes": ["The bands are r²SCAN's, corrected by a fit to HSE06's own levels at 36 k-points. Near the edges the fit misses a point that is left out of it by about 1 meV, on average.", "The bands have a gap of 6.45 eV, against a gap of 5.39 eV in r²SCAN with spin–orbit coupling.", "Within 0.3 eV of their bottom, the conduction bands have minima at Γ (one valley).", "The sums count the calculated bands' states within 1.2 eV of the band edges, with BoltzTraP2's limit on the Fermi function's argument (fd._FD_XMAX) set to 60. For the second set, our script finds the mean squared velocity at each energy in bins of 0.005 meV, on up to eight randomly shifted k-meshes.", "BoltzTraP2 interpolated the bands from 108 k-points that symmetry leaves distinct, and misses further points near the edges by about 1 meV. The crystal's lattice planes lie up to 10.6 Å apart, so each k-point near a band edge was put on a line of 16 across the zone, at right angles to those planes. As a check, the sums were repeated with lines of half as many, and with a Fourier series that is smoother from one line to the next, each time with other random shifts. That changes the given tables of Seebeck coefficients and conductivities by 3% or less, with a coefficient's size taken as at least 86 μV/K and at most 500. Any that it changes by over 5%, or doesn't give, is null, as is an axis's coefficient wherever its conductivity is. So is any mass or power factor that rests on one, or itself changes by over 10%, or whose best doping isn't settled."]}, "run_times": {"this_property": ["r²SCAN+SOC single point with band energies, 3 runs (30 atoms, 75 k-points): from 10 s (bands at 6 k-points) to 33 s (bands at 34 k-points) on 16 vCPUs (AMD EPYC), summing to 62 s.", "Gaussian-process model of a hybrid's correction to the bands, 3 runs: 1 to 2 s each on 4 vCPUs (AMD EPYC), summing to 4 s.", "HSE06+SOC single point with band energies, 2 runs (30 atoms, 18 k-points, light settings): 3.6 min (bands at 12 k-points) and 6.3 min (bands at 18 k-points) on 16 vCPUs (AMD EPYC).", "r²SCAN+SOC single point with band energies (30 atoms, 75 k-points, bands at 76 k-points): 2.1 min on 16 vCPUs (Intel Xeon).", "BoltzTraP2, band interpolation and Boltzmann transport, 3 runs (30 atoms, 28 bands): from 35 s (60 irreducible k-points) to 48 s (108 irreducible k-points) on 4 vCPUs (Intel Xeon), summing to 2.2 min.", "BoltzTraP2, band interpolation and search for valleys (30 atoms, 28 bands, 38 irreducible k-points): 3 s on 4 vCPUs (Intel Xeon).", "Together these used 3.6 vCPU-hours."]}}